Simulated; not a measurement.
{"title": "Ligand's substitution by a radical, on β-Si₃N₄(0001) with 6.0 NH₂ and 6.0 NH per nm²: first SiH₂I₂ binds at N–H and loses I as HI; and in this step the radical NH₂ replaces the grafted group's H, which leaves as a radical", "sort": "ligand's substitution by a radical", "process": "Steps of this sort occur in a plasma's half-cycle of atomic layer deposition. These molecules and this surface are one of many combinations that were calculated for comparison, and need not be a working process.", "equation": "N–SiH₂I* + NH₂ → N–SiHI(NH₂)* + H", "notation": "A star marks what is bound to the surface. The atoms before a grafted atom count the surface's hydrogens that its ligands have taken, and it may be bonded to more.", "surface": "β-Si₃N₄(0001) with 6.0 NH₂ and 6.0 NH per nm², carrying the product of N–H* + SiH₂I₂ → N–SiH₂I* + HI. Its Si atom is bonded to one NH of the face's own", "molecules": ["SiH₂I₂, diiodosilane", "NH₂, amino radical"], "series": [{"series": "on β-Si₃N₄(0001) with 6.0 NH₂ and 6.0 NH per nm²: first SiH₂I₂ binds at N–H and loses I as HI; and in this step the radical NH₂ replaces the grafted group's L, which leaves as a radical", "what_changes": "which ligand L reacts", "here": "H"}, {"series": "on β-Si₃N₄(0001) with 6.0 NH₂ and 6.0 NH per nm²: first SiH₂I₂ binds at N–H and loses I as HI; and in this step the radical R replaces the grafted group's H, which leaves as a radical", "what_changes": "the radical R", "here": "NH₂"}], "method": {"slab": "The slab was cut from the bulk crystal, with five atomic planes. Its lowest layers are held at the bulk's places, and their cut bonds are capped with H. Its top was annealed with the learned potential PET-MAD-S 1.6, and r²SCAN+rVV10 then chose among several forms. The cell has r²SCAN+rVV10's own lattice constants. The crystal's own narrow channels run straight through the slab, to its held back. For this record DFT relaxed all but the 60 held atoms of the slab's 162 (Si₄₆N₆₉H₄₆I), in a periodic cell of 13.16 by 13.16 Å at 120° (1.50 nm²) that is 27.5 Å high. Any DFT that went into making the slab beforehand, as for its lattice constants, was done in our DFT code, another plane-wave PAW code.", "dft": "Plane-wave PAW DFT in VASP 6.6.1, with a cutoff of 500 eV, the Γ point alone, Gaussian smearing of 0.01 eV and a dipole correction. Each gas is one molecule in a box, at the same cutoff. The PAW datasets are VASP's H_GW, I, N_GW_new and Si, whose projectors are applied in real space on slabs. Structures were converged on r²SCAN+rVV10's own forces, to 0.03 eV/Å unless a doubt says otherwise, by our optimiser, in which a learned potential only chooses the next point. Each energy is then a single point from a fresh start, with its total moment held at a whole number. Where a closed shell on a slab had orbitals that polarise easily, or a narrow gap, a start with opposed moments was tried too, and a triplet if that won, if the gap was narrow or, in r²SCAN+rVV10, if one atom had filled and empty levels close together. A molecule with a small gap was tried at other total moments. Other methods began from r²SCAN+rVV10's moments, and on a slab kept an open shell's total. The lowest state is given, and that search can miss a lower one. The values in HSE06-D3(BJ), rev-vdW-DF2 and RPBE are such single points on r²SCAN+rVV10's structures, and not those methods' own minima or saddles. RPBE has no dispersion term, so can put a state that dispersion binds, as it does a large adsorbed molecule, far too high. Short launches in RPBE start each run, seed its spins, and print the charges of r²SCAN+rVV10's orbitals, which they then hold still. Their energies and forces, of which VASP can warn, aren't used.", "search": "The radical was set down by rule at the 2 most open sites, and the path was sought in DFT from there. A wider search, with a learned potential, gave no path that DFT followed without other bonds changing. Another path, or another reaction altogether, may exist.", "zero_point_terms": "They are harmonic, from the vibrations of 9 atoms at and around the reacting bonds, with all the others held. Each is for r²SCAN+rVV10's own states, and needn't suit a method whose value is between others. DFT's are from central differences of 0.03 Å, which soften the turning of an X–H, so that a free H₂'s or HF's reads up to about 200i cm⁻¹. "}, "known_errors": ["This sort of step hasn't been checked against measurements. Where 17 of our saddles' energies from the gas were set against experiments, mostly for small molecules on silicon and metals, r²SCAN+rVV10 was off by 0.38 eV on average (70% of their mean size), and too low in 16. On the same structures the error was 0.30 eV (55%) in rev-vdW-DF2, 0.28 eV (51%) in RPBE. These checks, and any counts of repeated searches, are from calculations in our DFT code, another code. On our DFT code's structures for 81 cases, VASP's barriers and energies differed from that code's by a mean 0.016 eV in r²SCAN+rVV10 (1.4% of their mean size), by 0.009 eV or less in HSE06-D3(BJ) and RPBE (under 1%), and by 0.031 eV in rev-vdW-DF2 (3%). In the 38 quickest of 64 cases that were repeated whole, r²SCAN+rVV10's values differed by a median 0.013 eV (1%). But three of those searches ended with another path or site, and had values up to fourfold, or 1.5 eV, apart.", "In our DFT code, a finer k-mesh moved barriers and reaction energies by under 0.01 eV on average (under 1%), and by 0.17 eV at most.", "Energies are electronic ones, extrapolated to no smearing, with no zero-point, thermal or entropy terms and no spin–orbit coupling. They hold for this slab and coverage, and the slab's size wasn't varied for this case."], "reacting_bonds": {"where_the_product's_search_began": "at the grafted Si", "bonds_to_form": ["Si159–N163"], "bonds_to_break": ["Si159–H160"]}, "outcome": "No path for this step was found, so the barrier is unknown. One search ended thus: “The search hadn't ended after 201 DFT calculations.” The product is the lowest that a separate search with the potential found, relaxed by DFT.", "values": [{"quantity": "barrier", "definition": "No path was found.", "eV": null}, {"quantity": "reaction energy", "definition": "The energy of the products apart less that of the reactants apart. It's negative where the step releases energy.", "eV": {"r²SCAN+rVV10": -0.72, "HSE06-D3(BJ)": -0.82, "rev-vdW-DF2": -0.7, "RPBE": -0.43}, "agreement": "The slab's 3 methods with dispersion agree on the sign, and span 0.12 eV, or 17% of r²SCAN+rVV10's value. RPBE, without dispersion, has the same sign as r²SCAN+rVV10.", "zero_point_term_to_add_eV": {"r²SCAN+rVV10": -0.02}}], "notes": ["HSE06-D3(BJ)'s exact exchange is on VASP's coarser grid (PRECFOCK = Fast). "], "states": {"about": "All of these are r²SCAN+rVV10's, unless a key names another method. An atom's number is its place in the cell, and a bonded neighbour is any atom within about 1.3 times the sum of the covalent radii, which at a saddle can be a mere contact. Stiff vibrations are the harmonic ones above 1300 cm⁻¹, of the atoms around the reacting bonds alone. An atom's moment is that within its Voronoi cell. A slab's gap and edges are those of the whole thin slab at its k-points, surface states and underside included, so they aren't the material's own. Where a molecule has no bound empty level, its LUMO is a state of its box. The dipole is the whole cell's, and is positive where its positive end is on top. Bader's charges are from VASP's smooth valence density, in basins that critic2 found, and in tests lay up to 0.23 e from those of our DFT code (about 6% of Si's, and 10% of H's). ", "in_order": [{"state": "the surface before the step", "is": "a minimum", "lengths_Å": {"Si159–H160": 1.48}, "stiff_vibrations_per_cm": [2228, 2238, 3247], "bonded_neighbours_Å": {"Si159": "H160 1.48, H161 1.48, N134 1.68, I162 2.50", "H160": "Si159 1.48"}, "bader_charges_e": {"Si159": 2.63, "H160": -0.65}, "gap_eV": {"r²SCAN+rVV10": 3.86, "HSE06-D3(BJ)": 4.44}, "band_edges_from_the_vacuum_eV": {"r²SCAN+rVV10": {"highest_filled": -4.8, "lowest_empty": -0.94}, "HSE06-D3(BJ)": {"highest_filled": -5.42, "lowest_empty": -0.97}}, "dipole_e_Å": 0.29}, {"state": "the arriving gas", "is": "a molecule of NH₂", "stiff_vibrations_per_cm": [1527, 3339, 3430], "bonded_neighbours_Å": {"N163": "H164 1.03, H165 1.03"}, "bader_charges_e": {"N163": -0.76}, "moments_muB": {"molecule": 1.0, "N163": 0.86}, "homo_lumo_gap_eV": {"r²SCAN+rVV10": 3.94, "HSE06-D3(BJ)": 5.16}}, {"state": "the surface after the step", "is": "a minimum", "lengths_Å": {"Si159–N163": 1.69}, "stiff_vibrations_per_cm": [1598, 2228, 3212, 3244, 3574], "bonded_neighbours_Å": {"Si159": "H161 1.48, N134 1.69, N163 1.69, I162 2.54", "N163": "H164 1.01, H165 1.03, Si159 1.69"}, "bader_charges_e": {"Si159": 2.77, "N163": -1.71}, "gap_eV": {"r²SCAN+rVV10": 4.0, "HSE06-D3(BJ)": 4.5}, "band_edges_from_the_vacuum_eV": {"r²SCAN+rVV10": {"highest_filled": -4.88, "lowest_empty": -0.88}, "HSE06-D3(BJ)": {"highest_filled": -5.5, "lowest_empty": -1.0}}, "dipole_e_Å": 0.23}, {"state": "the leaving gas", "is": "an atom of H", "bonded_neighbours_Å": {"H160": "none"}, "bader_charges_e": {"H160": 0.0}, "moments_muB": {"molecule": 1.0, "H160": 1.0}}]}, "structures": {"about": "Positions in Å of the reacting groups and the atoms that hold them, with the vacuum along +z. The slab is periodic in its plane, so two bonded atoms may be printed a cell apart. The minima and saddles are r²SCAN+rVV10's.", "the surface before the step": "N134 2.00 8.89 14.40; Si159 2.25 9.28 16.02; H160 3.18 10.42 16.18; H161 2.73 8.09 16.76; I162 0.21 10.00 17.26", "the surface after the step": "N134 2.01 8.88 14.39; Si159 2.32 9.10 16.03; H161 2.41 7.78 16.70; I162 0.29 10.10 17.19; N163 3.70 10.02 16.35; H164 3.93 10.22 17.31; H165 3.95 10.83 15.75"}, "run_times": ["search for the lowest product with the learned potential PET-MAD and D3(BJ), 2 runs (164 to 165 atoms): 480 to 539 s each on 16 vCPUs (Intel Xeon).", "first guesses at the step's saddles with the learned potential PET-MAD and D3(BJ) (164 atoms): 903 s on 16 vCPUs (AMD EPYC).", "relaxations with a learned potential, and not DFT (162 atoms): 51 s on one shared H100.", "checks of the proposed structures with the learned potential PET-MAD and D3(BJ) (164 atoms): 40 s on 8 vCPUs (AMD EPYC).", "r²SCAN+rVV10 relaxation in VASP, with the learned potential PET-MAD choosing the steps (159 atoms): 1,488 s on 16 vCPUs (AMD EPYC).", "r²SCAN+rVV10 single point in VASP, after a rough start in RPBE, 16 runs (159 to 165 atoms): 277 to 3,472 s each on 32 vCPUs (AMD EPYC, Intel Xeon).", "r²SCAN+rVV10 relaxation of a molecule in VASP, with the learned potential PET-MAD choosing the steps, 3 runs (1 to 5 atoms): 104 to 197 s each on 8 vCPUs (AMD EPYC, Intel Xeon).", "r²SCAN+rVV10 single point of a molecule in VASP, after a rough start in RPBE, 3 runs (1 to 5 atoms): 136 to 290 s each on 8 vCPUs (AMD EPYC, Intel Xeon).", "r²SCAN+rVV10 relaxation in VASP, with the learned potential PET-MAD choosing the steps, 13 runs (162 to 164 atoms): 294 to 2,739 s each on 32 vCPUs (AMD EPYC, Intel Xeon).", "search for the step's paths with the learned potential PET-MAD and D3(BJ) (165 atoms): 5,413 s on 16 vCPUs (AMD EPYC).", "r²SCAN+rVV10 search for saddles and their ends in VASP, with the learned potential PET-MAD choosing the steps, 2 runs (165 atoms): 38,070 to 86,748 s each on 32 vCPUs (AMD EPYC).", "rev-vdW-DF2 single point in VASP, after a rough start in RPBE, 6 runs (162 to 165 atoms): 242 to 1,068 s each on 16 vCPUs (AMD EPYC, Intel Xeon).", "RPBE single point in VASP, after a rough start in RPBE, 6 runs (162 to 165 atoms): 195 to 694 s each on 16 vCPUs (AMD EPYC, Intel Xeon).", "HSE06-D3(BJ) single point in VASP, after a rough start in RPBE, 6 runs (162 to 165 atoms): 449 to 4,191 s each on 32 vCPUs (AMD EPYC, Intel Xeon).", "rev-vdW-DF2 single point of a molecule in VASP, after a rough start in RPBE, 2 runs (1 to 3 atoms): 63 to 164 s each on 8 vCPUs (AMD EPYC, Intel Xeon).", "RPBE single point of a molecule in VASP, after a rough start in RPBE, 2 runs (1 to 3 atoms): 33 to 84 s each on 8 vCPUs (AMD EPYC, Intel Xeon).", "HSE06-D3(BJ) single point of a molecule in VASP, after a rough start in RPBE, 2 runs (1 to 3 atoms): 40 to 76 s each on 8 vCPUs (AMD EPYC, Intel Xeon).", "r²SCAN+rVV10 force constants by finite differences in VASP, 5 runs (162 to 165 atoms): 5,115 to 19,327 s each on 32 vCPUs (AMD EPYC).", "r²SCAN+rVV10 force constants by finite differences in VASP, 2 runs (1 to 3 atoms): 332 to 2,277 s each on 8 vCPUs (AMD EPYC)."]}